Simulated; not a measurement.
{"formula": "Pt3Sn4", "space_group": "C2/m", "property": "Bader charges", "method": {"name": "r²SCAN, with Bader's analysis of the density", "program": "our DFT code", "known_error": "In our tests on over 100 crystals, our DFT code's and VASP's mean charges of an element differed by 0.01 e in the median, and by about 0.3 e at most, in perchlorates, where our DFT code's match a calculation with all the electrons."}, "notes": ["Sites are numbered by element in the order of the structure's list, and are given only where an element's atoms differ by 0.05 e or more.", "A Bader charge is not an oxidation state: in a salt it's usually smaller, and in an alloy it also counts how the atoms share the space.", "Our own script averages the atoms' charges, and gives any maximum of the density on a bond between two like atoms of a non-metal or metalloid to those atoms.", "Electrons between the atoms, as in an electride, count as an atom's unless the density has a maximum there.", "The values leave out spin–orbit coupling."], "caution": "The crystal's structure or ground state is in some doubt; see the notes after the results.", "values": {"mean_charges_e": {"Pt": -0.98, "Sn": 0.73}, "charges_of_unlike_sites_e": {"Sn1": 0.82, "Sn2": 0.65}, "mean_basin_volumes_Å3": {"Pt": 22.0, "Sn": 20.1}}, "structure": {"cell": {"a": 12.731, "b": 4.206, "c": 5.666, "beta": 105.18}, "sites": [["Pt", "2a", 0, 0, 0], ["Pt", "4i", 0.2293, 0, 0.3191], ["Sn", "4i", 0.1716, 0, 0.82], ["Sn", "4i", 0.4297, 0, 0.6759]], "relaxed_in": "r²SCAN", "starting_structure": "a calculated one from the Alexandria database"}, "ground_state": {"method": "r²SCAN", "program": "our DFT code", "energy_above_hull_meV_per_atom": 69, "magnetic_order": "none"}, "repeats": [{"of": "Bader's analysis", "report": ["The program critic2 divided VASP's r²SCAN density of our DFT code's structure among the atoms by Bader's method.", "Bader charges, in e, as each element's mean: Pt −0.98 and Sn +0.73.", "Where an element's atoms differ, their charges by site are: Sn1 +0.81 and Sn2 +0.66."]}], "notes_on_the_results": {"notes": ["The remaining notes are on the crystal's structure and ground state.", "Another structure of this formula, one from Alexandria in space group R-3m, lies 54 meV per atom below the crystal."]}, "run_times": {"this_property": ["Our DFT code, r²SCAN single point with Bader charges (7 atoms, 675 k-points): 11 s on 16 vCPUs (AMD EPYC)."]}}